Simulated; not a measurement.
{"material": "P4/mmm MnIr(101) on Fd-3m LaRu₂(111)", "family": "joints between two conductors", "design": {"substrate": "LaRu2", "film": "MnIr", "fit": 1}, "method": "One abrupt interface between two stoichiometric slabs in vacuum, at 0 K, with the film strained to the substrate. Indices are on the axes of each space group's standard setting. Each crystal was relaxed beforehand in r²SCAN+rVV10 in VASP. The learned potential PET-MAD ranked its faces and endings, and with D3 chose the arrangement, and but for magnetic metals and some other magnets set the film's thinning and inner displacements and each slab's far face, which DFT holds as they are. r²SCAN+rVV10 in our DFT code (PAW, 480 eV, dipole correction) relaxed up to 6 Å on each side of the interface, and the same atoms of each slab alone, for up to three pairs of endings. The values are those of the pair with the highest work of separation less the cost of its two cuts, which is the potential's less what the bare slabs gain in DFT.", "check_against_measurements": {"summary": "The works were compared with published values for 30 pairs. The 6 pairs of solid elements, whose values rest on estimated surface energies, were 0.27 J/m² off (root mean square), but the 24 of a metal on a carbide, nitride or boride, mostly measured as liquid drops and then raised by 28% (the median by which the solid metals' calculated surface energies exceed their liquids' measured surface tensions), were 1.3 J/m² too high on average, and their differences hardly beat predicting none (1.15 against 1.26 J/m²). The work functions of 41 faces, nearly all of elements, were 0.31 eV off, and 0.11 eV too low on average. Works between other compounds, and the distance, are unchecked. About a fifth of the library was added after this comparison: most of its magnets, ordered alloys and semimetals, every crystal of over 24 atoms, and those with Pr, Nd or a noble gas.", "properties": {"work of separation": {"bar": "missed, with an error in a change of 1.18 J/m², against a bar of 0.45 and 1.44 for predicting no change", "least_change_taken_as_resolved": "1.45 J/m²"}, "contact potential": {"bar": "missed, with an error in a change of 0.41 eV, against a bar of 0.30 and 0.82 for predicting no change", "least_change_taken_as_resolved": "0.45 eV"}}}, "warnings": ["r²SCAN often makes a magnetic metal's moments too large, as it may MnIr's.", "Nothing tests how far the two crystals would react in time, or whether this interface could be grown. Other faces, endings or oxygen contents can give very different values."], "caution": "Some of these results are doubtful; see the notes after them.", "substrate": {"formula": "LaRu2", "space_group": "Fd-3m", "lattice_lengths_A": [7.657, 7.657, 7.657], "face": "(111)", "cells_in_the_ending": 1, "outer_planes_before_relaxing": "Ru, La at 0.6 Å, Ru₃ at 2.2 Å", "on_the_relaxed_bare_face": "each element's outermost atom lies at a depth of 0.0 Å for La and 0.0 Å for Ru", "bare_work_function_eV": 2.82}, "film": {"formula": "MnIr", "space_group": "P4/mmm", "lattice_lengths_A": [2.728, 2.728, 3.598], "face": "(101)", "cells_in_the_ending": 1, "outer_planes_before_relaxing": "Mn₂Ir₂, Mn₂Ir₂ at 2.2 Å", "on_the_relaxed_bare_face": "each element's outermost atom lies at a depth of 0.0 Å for Mn and 0.1 Å for Ir", "note": "The lattice lengths are the unstrained crystal's, and the bare levels the strained film's.", "bare_work_function_eV": 4.94}, "fit": "1 cell of MnIr(101) on 1 of LaRu₂(111), with [1-1-1] along [10-1], in 25.4 Å² and 42 atoms; the film is strained by +3.8% and −0.8% in the plane and −1.7% along its normal", "values": {"work_of_separation_J_per_m2": 3.2, "shortest_distance_across_A": 2.61, "contact_potential_eV": 2.13}, "standard_errors": {}, "definitions": {"work_of_separation_J_per_m2": "The energy to part the interface into two relaxed slabs, with the film still strained.", "shortest_distance_across_A": "The shortest distance between an atom of the substrate and one of the film.", "contact_potential_eV": "The film's work function less the substrate's, on the bare faces that join."}, "search": ["the learned potential PET-MAD, with D3's dispersion, relaxed 32 placings of 2 pairs of endings, and has a work of separation of 3.56 J/m² for this one", "LaRu₂ ends, before relaxing and in one cell of its face, in Ru, La at 0.6 Å, Ru₃ at 2.2 Å", "MnIr ends, before relaxing and in one cell of its face, in Mn₂Ir₂, Mn₂Ir₂ at 2.2 Å", "MnIr's (101) is (111) on the fcc-like axes that are often used for it", "the potential has no spin, and was given V in place of Mn", "in the search, magnetic MnIr kept its bulk's structure throughout"], "other_endings": [], "bonding": "shortest distance across 2.61 Å (Ir–Ru, the film's atom first); contacts within 1.17 times their covalent radii and 0.7 Å of both atoms' shortest: Ir–Ru 7.9 per nm² at 2.61–2.64 Å, Mn–Ru 3.9 per nm² at 2.63 Å, Ir–La 7.9 per nm² at 2.96–2.97 Å, Mn–La 3.9 per nm² at 3.08 Å", "magnetism": ["bulk MnIr is antiferromagnetic, with 3.4 µB on Mn, which came lowest from 6 collinear starts in VASP's r²SCAN before it was relaxed, by 252 meV for each magnetic atom; longer and non-collinear orders weren't tried, and the real crystal's may differ", "in our DFT code's spheres, which differ from VASP's, its magnetic atoms nearest the interface have 3.5 to 4.0 µB on Mn, against 3.9 µB on Mn at the bare face; inside the slab they have 3.4 µB on Mn", "MnIr's cells are counted as magnetic ones, and its slab's moments needn't cancel", "with spins started as in the bulk, the joined cell has −7.7 µB, and its parts 0.0"], "moments_of_the_structures_atoms_bohr_magnetons": [0.0, -0.09, -0.11, -0.1, 0.05, -0.49, 0.07, -0.62, -0.69, -0.59, 0.09, -0.65, 0.09, -0.99, -0.97, -0.95, 0.04, -1.11, 3.84, 0.0, -3.84, 0.01, 3.45, 0.01, -3.44, 0.01, 3.41, 0.01, -3.4, 0.01, 3.47, -0.0, -3.44, -0.01, 3.55, -0.01, -3.55, -0.01, 3.52, -0.13, -4.02, -0.14], "structure": {"cell_A": [[5.415, 0.0, 0.0], [-2.707, 4.689, 0.0], [0.0, 0.0, 38.4]], "symbols": "La Ru Ru Ru La Ru La Ru Ru Ru La Ru La Ru Ru Ru La Ru Mn Ir Mn Ir Mn Ir Mn Ir Mn Ir Mn Ir Mn Ir Mn Ir Mn Ir Mn Ir Mn Ir Mn Ir", "substrate_atoms": 18, "positions_from_the_learned_potential_A": [[2.7, 4.69, 6.59], [1.37, 2.32, 8.1], [4.06, 2.33, 8.1], [2.7, 0.0, 8.1], [2.7, 4.68, 9.85], [-0.01, 3.12, 10.29], [2.7, 1.56, 10.93], [-1.35, 3.91, 12.56], [1.35, 3.91, 12.56], [0.0, 1.56, 12.56], [2.76, 1.6, 14.23], [0.06, 0.04, 14.73], [0.01, 3.08, 15.3], [3.96, 0.58, 17.02], [1.33, 0.66, 16.86], [2.58, 3.18, 17.13], [-0.17, 2.95, 18.6], [2.58, 1.52, 19.06], [0.31, 0.02, 31.81], [1.66, 2.36, 31.81], [-1.05, 2.36, 31.81], [3.01, 0.02, 31.81], [0.43, 3.22, 29.67], [4.5, 0.87, 29.67], [1.79, 0.87, 29.67], [3.14, 3.22, 29.67], [3.27, 1.73, 27.53], [-0.79, 4.08, 27.53], [1.92, 4.08, 27.53], [0.56, 1.73, 27.53], [0.69, 0.24, 25.4], [2.05, 2.59, 25.4], [-0.66, 2.59, 25.4], [3.4, 0.24, 25.4], [0.82, 3.44, 23.26], [-0.53, 1.1, 23.26], [2.17, 1.1, 23.26], [-1.89, 3.44, 23.26], [3.66, 1.95, 21.12], [-0.4, 4.3, 21.12], [2.3, 4.3, 21.12], [0.95, 1.95, 21.12]], "relaxed_positions_A": [[2.7, 4.69, 6.59], [1.37, 2.32, 8.1], [4.06, 2.33, 8.1], [2.7, 0.0, 8.1], [2.7, 4.68, 9.85], [-0.01, 3.12, 10.29], [2.7, 1.56, 10.93], [-1.35, 3.91, 12.56], [1.35, 3.91, 12.56], [0.0, 1.56, 12.56], [2.68, 1.54, 14.21], [-0.04, -0.04, 14.76], [-0.06, 3.07, 15.33], [3.96, 0.62, 17.02], [1.21, 0.65, 16.98], [2.57, 3.04, 17.06], [-0.17, 2.99, 18.67], [2.54, 1.43, 19.12], [0.66, 0.32, 31.98], [2.01, 2.67, 31.98], [-0.7, 2.67, 31.98], [3.36, 0.32, 31.98], [0.79, 3.52, 29.84], [4.85, 1.18, 29.84], [2.14, 1.18, 29.84], [3.49, 3.52, 29.84], [3.62, 2.03, 27.7], [-0.44, 4.38, 27.7], [2.27, 4.38, 27.7], [0.91, 2.03, 27.7], [1.0, 0.52, 25.54], [2.36, 2.87, 25.55], [-0.35, 2.86, 25.52], [3.72, 0.52, 25.55], [1.11, 3.7, 23.36], [-0.24, 1.34, 23.37], [2.44, 1.35, 23.4], [-1.61, 3.71, 23.37], [3.84, 2.16, 21.29], [-0.18, 4.51, 21.21], [2.51, 4.51, 21.02], [1.15, 2.18, 21.2]], "largest_force_eV_per_A": 0.079}, "notes_on_the_results": {"warnings": ["The joined cell's moment differs from its parts' by more than an interface usually changes it, so the work includes a change of magnetic state."]}, "run_times": ["structure search with the learned potential PET-MAD and D3 (42 atoms): 151 s on 16 vCPUs (AMD EPYC).", "r²SCAN+rVV10 relaxation of a slab in our DFT code, 2 runs (24 to 42 atoms): 148 to 1,532 s each on 16 vCPUs (Intel Xeon).", "r²SCAN+rVV10 single point of a slab in our DFT code, 2 runs (24 to 42 atoms): 113 to 734 s each on 16 vCPUs (Intel Xeon).", "r²SCAN+rVV10 relaxation of a slab in our DFT code (18 atoms): 104 s on 16 vCPUs (AMD EPYC).", "r²SCAN+rVV10 single point of a slab in our DFT code (18 atoms): 51 s on 16 vCPUs (AMD EPYC)."]}